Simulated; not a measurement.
{"step": "Ta(cyclo[CCHCHCHCH])(CO)4* → Ta(CO)4* + cyclo[CCHCHCHCH]*", "face": "Al₃Ta(110)", "about": "Part of a network of reactions for the thermal atomic layer deposition of Al3Ta on itself. The slab was cut from the crystal at rev-vdW-DF2's lattice (a = 3.846, c = 8.550 Å), and is 8.1 Å thick, with its lowest 57% of atoms held and Al outermost. In rev-vdW-DF2 it had the lowest surface energy of 23 endings of 9 low-index faces that aren't polar, each in its smallest cell, at chemical potentials midway between those of the film's equilibria with its two neighbouring solids. In rev-vdW-DF2's tests of this slab with Cl, CO and an adatom, a finer k-mesh than the energies' moved an energy of adsorption by up to 0.01 eV (0.7%), a wider cell (where the site was the same) by 0.01 eV (0.6%), and more held layers by 0.04 eV (2.3%), where the percentages are of those energies' mean size.", "method": "Plane-wave PAW DFT in our DFT code. rev-vdW-DF2 made the structures and vibrations, from starts that learned potentials proposed, and r²SCAN+rVV10, optB88-vdW and RPBE are single points on those structures. optB88-vdW is close kin to rev-vdW-DF2, so their agreement shows little, and RPBE has no dispersion, so it binds large fragments too weakly. A star marks what is adsorbed. Each fragment is alone in its cell on a clean face, where a film that grows is crowded and rough. Energies are electronic, with no zero-point energy unless they say so. The slab is Al88Ta24, with its lowest 64 atoms held, in a cell of 1.86 nm² by 25 Å, with a dipole correction. Its k-mesh is 2×2 shifted for structures and 3×3 shifted for energies, which are extrapolated from a Gaussian smearing of 0.2 eV. Each energy had a search for lower electronic states. rev-vdW-DF2's also tested for a magnet, and the other methods have spin only where it found one. Wavenumbers are with the slab held still, so by the reduced mass the stretch of a bond to one of its atoms is too low, by up to about half where that atom is much the lighter. Reactants and products are each at their lowest found, and apart, from runs that aren't among those timed here. Atoms count as bonded within 1.22 times the sum of their covalent radii plus 0.1 Å, and hollows of different stacking aren't told apart.", "search": "The learned potential PET-MAD began 32 scans, and refined the lowest, which it also tried at 24 other places. Another learned potential climbed from 32 copies of the lowest tops. DFT tried 1 of the lowest paths, and a lower one may exist. Moves between sites and conformers are taken to be faster than the step. One calculator jumped between all these structures, which is the likely cause of any warning on its trajectory's energy.", "known_errors": ["Against 15 barriers of small molecules on Ru, Rh, Ir and NiAl, derived from measurements (three are those of functionals that match molecular beams, one of them RPBE), the mean absolute error was 0.41 eV (46% of the mean size) in rev-vdW-DF2, 0.50 (55%) in r²SCAN+rVV10, 0.35 (39%) in optB88-vdW and 0.16 (18%) in RPBE. On average rev-vdW-DF2 put the 7 from the gas 0.56 eV (77%) too low, the 5 splittings on the surface 0.29 eV (31%) too low and the 3 recombinations 0.28 eV (22%) too high. In rev-vdW-DF2, 29 differences between them of over 0.2 eV (0.87 on average) were 58% off, and 86% had the right sign. So rev-vdW-DF2 missed our pass mark (0.2 eV and 25%, with differences under 50% off and 85% right in sign). RPBE met it. Trends between faces are barely tested. No measured case had a halogen, a precursor or a large ligand, or was on Mo or a silicide.", "In all 26 whole reactions that were checked against tabulated enthalpies (of metal halides, carbonyls and RuO₄), all four methods put the way from the gaseous precursor to the film too far uphill, by a mean 1.6 to 1.9 eV a molecule (47% to 57% of the mean size). Their spread doesn't show this error, and how it's shared among the steps is unknown.", "A random 162 steps were searched again on PET-MAD alone, about three times as hard and from another seed. In rev-vdW-DF2 its top was over 0.1 eV lower (about 14% of a typical barrier) in 24, and that much higher in 11. Only 10 of the lower ones were converged saddles that lead to the products, and those were at most 0.5 eV lower.", "As a test of the program alone, VASP made r²SCAN+rVV10 single points on the same structures for 1099 steps of smaller fragments without spin. Its barriers differed from our DFT code's by a mean 0.004 eV (0.6% of their mean size), and by at most 0.03."], "outcome": "The top is a saddle that was converged on DFT's forces, with a negative curvature along its mode. DFT relaxations from its two sides gave the structures before and after it. Those could stop at 0.05 eV/Å, so either may be a shelf and no true minimum.", "top_above_the_reactants_eV": {"rev-vdW-DF2": 0.33, "r²SCAN+rVV10": 0.38, "optB88-vdW": 0.31, "RPBE": 0.15, "range": "0.23 eV, 79% of their mean size (0.07 eV without RPBE)"}, "reaction_energy_eV": {"rev-vdW-DF2": 0.06, "r²SCAN+rVV10": 0.16, "optB88-vdW": 0.07, "RPBE": -0.34, "range": "0.50 eV, 317% of their mean size (0.10 eV without RPBE)", "signs": "differ, but only by RPBE's"}, "rates": {"about": "By transition-state theory, at kT/h over the highest in free energy of the top and the two sides, with no tunnelling, diffusion or count of equivalent paths. Where two fragments meet, a constant is per site, and is to be multiplied by both coverages. The adsorbate's atoms vibrate harmonically on a rigid slab, with imaginary modes and those under 50 cm⁻¹ raised to that, which understates the entropy of what is loosely bound.", "°C": [200, 300, 400], "forward": {"rev-vdW-DF2_zero_point_change_to_the_top_eV": -0.02, "rev-vdW-DF2_prefactor_over_the_top_at_300_°C_per_s": "1.5e+13", "log10_rate_constant_per_s": {"rev-vdW-DF2": [9.9, 10.5, 10.9], "r²SCAN+rVV10": [9.3, 10.0, 10.5], "optB88-vdW": [10.0, 10.6, 11.0], "RPBE": [11.8, 12.1, 12.3], "range": [2.5, 2.1, 1.8], "range_without_RPBE": [0.7, 0.6, 0.5]}}, "backward": {"rev-vdW-DF2_zero_point_change_to_the_top_eV": 0.0, "rev-vdW-DF2_prefactor_over_the_top_at_300_°C_per_s": "1.4e+12", "log10_rate_constant_per_s": {"rev-vdW-DF2": [9.3, 9.8, 10.2], "r²SCAN+rVV10": [9.9, 10.3, 10.5], "optB88-vdW": [9.6, 10.0, 10.4], "RPBE": [7.0, 7.9, 8.5], "range": [2.9, 2.4, 2.0], "range_without_RPBE": [0.6, 0.5, 0.3]}}}, "in_rev-vdW-DF2": {"apart": {"Ta(cyclo[CCHCHCHCH])(CO)4*": "Ta to 4 Al and 1 Ta; C to 1 Al (×2); C to 2 Al; O to 1 Al (×2); C to 2 Al and 1 Ta", "Ta(CO)4*": "Ta to 5 Al and 1 Ta; C to 2 Al and 1 Ta; O to 1 Al", "cyclo[CCHCHCHCH]*": "C to 2 Al; C to 1 Al"}, "along_the_path": {"before": {"eV_against_the_top_on_the_structures_mesh": -0.32, "parting_Ta1–C2_Å": 2.43, "bonded": "Ta to 5 Al and 1 Ta; C to 1 Al (×3); C to 2 Al and 1 Ta; O to 1 Al"}, "top": {"eV_against_the_top_on_the_structures_mesh": 0.0, "parting_Ta1–C2_Å": 3.14, "bonded": "Ta to 5 Al and 1 Ta; C to 2 Al; C to 1 Al (×2); C to 2 Al and 1 Ta; O to 1 Al"}, "after": {"eV_against_the_top_on_the_structures_mesh": -0.13, "parting_Ta1–C2_Å": 3.75, "bonded": "Ta to 5 Al and 1 Ta; C to 2 Al; C to 1 Al; C to 2 Al and 1 Ta; O to 1 Al"}}, "at_the_top": {"bonds_to_the_slab_Å": {"Ta1–Al(s)": [2.75, 2.78, 2.84, 3.02, 3.13], "Ta1–Ta(s)": [3.39], "C2–Al(s)": [1.99, 2.36], "C3–Al(s)": [2.12], "C13–Al(s)": [2.12, 2.27], "C13–Ta(s)": [2.15], "O14–Al(s)": [1.81], "C17–Al(s)": [2.45]}, "own_bonds_Å": {"C2–C3": 1.49, "C3–C5": 1.42, "C5–C7": 1.4, "C2–C9": 1.43, "C7–C9": 1.41, "Ta1–C11": 2.08, "C11–O12": 1.15, "Ta1–C13": 2.29, "C13–O14": 1.37, "Ta1–C15": 2.1, "C15–O16": 1.16, "Ta1–C17": 2.05, "C17–O18": 1.18}, "bader_charge_e": -3.64, "bader_charges_e": {"Ta1": 1.13, "C2": -0.9, "C3": -0.45, "C5": -0.04, "C7": -0.05, "C9": -0.07, "C11": 0.85, "O12": -1.09, "C13": -0.75, "O14": -1.27, "C15": 0.64, "O16": -1.11, "C17": 0.43, "O18": -1.12}, "work_function_eV": {"clean": 4.01, "with_it": 4.67}, "d_band_centre_of_the_bonded_atoms_when_clean_eV": 0.47, "largest_move_of_a_slab_atom_Å": 0.25, "wavenumbers_cm-1": "82i 37 54 58 70 77 81 89 97 99 112 119 172 192 212 312 335 369 382 395 403 408 430 432 453 478 488 510 560 581 599 736 751 815 819 830 889 987 1014 1039 1052 1100 1150 1259 1303 1402 1426 1803 1897 1992 3077 3084 3108 3125", "structure_Å": "Ta1 0.00 0.00 1.43; C2 3.03 0.74 1.79; C3 3.64 -0.54 2.22; H4 3.13 -1.51 2.17; C5 4.62 -0.24 3.20; H6 5.22 -0.98 3.73; C7 4.68 1.15 3.37; H8 5.36 1.68 4.04; C9 3.73 1.74 2.53; H10 3.57 2.82 2.41; C11 0.59 -0.90 3.21; O12 0.88 -1.41 4.20; C13 1.13 -1.91 0.84; O14 1.42 -3.00 1.61; C15 0.00 1.75 2.59; O16 0.00 2.63 3.35; C17 -1.82 -0.20 2.36; O18 -2.79 -0.34 3.01; Ta(s) 1.72 -1.37 -1.15; Al(s) -0.37 0.41 -1.29; Al(s) -2.67 -0.40 0.07; Al(s) 2.13 1.33 0.11; Al(s) -0.82 -2.24 0.06; Al(s) -0.09 2.82 0.08; Al(s) 4.28 -0.48 0.20; Al(s) 1.67 -3.99 0.11"}}, "notes": ["Whatever has over nine atoms other than H is in a wider cell than the rest. Each energy is taken against its own cell's clean slab."], "run_times": ["a search for a fragment's poses with the learned potential PET-MAD (130 atoms): 1,629 s on 16 vCPUs (AMD EPYC).", "a search for a step's saddles with the learned potential PET-MAD (130 atoms): 1,836 s on 16 vCPUs (Intel Xeon).", "rev-vdW-DF2 search for a saddle and its ends in our DFT code, with the learned potential PET-MAD choosing the steps (130 atoms): 616 s on 16 vCPUs (AMD EPYC).", "rev-vdW-DF2 relaxation of a slab in our DFT code (112 atoms): 74 s on 16 vCPUs (AMD EPYC).", "rev-vdW-DF2 single point on a slab in our DFT code, with a search for lower electronic states, 3 runs (112 to 130 atoms): 47 to 403 s each on 16 vCPUs (AMD EPYC, Intel Xeon).", "r²SCAN+rVV10 single point on a slab in our DFT code, with a search for lower electronic states, 2 runs (112 to 130 atoms): 154 to 649 s each on 16 vCPUs (AMD EPYC, Intel Xeon).", "optB88-vdW single point on a slab in our DFT code, with a search for lower electronic states, 2 runs (112 to 130 atoms): 84 to 105 s each on 16 vCPUs (AMD EPYC).", "RPBE single point on a slab in our DFT code, with a search for lower electronic states, 2 runs (112 to 130 atoms): 47 to 119 s each on 16 vCPUs (AMD EPYC).", "searches for saddles and their ends with a learned potential, and not DFT (130 atoms): 14 s on one shared H100.", "rev-vdW-DF2 force constants of an adsorbate by finite differences in our DFT code, 3 runs (130 atoms): 905 to 1,507 s each on 16 vCPUs (AMD EPYC, Intel Xeon)."]}